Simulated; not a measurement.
{"formula": "Ca8RuAg2", "space_group": "Cm", "property": "Bader charges", "method": {"name": "r²SCAN, with Bader's analysis of the density", "program": "our DFT code", "known_error": "In our tests on over 100 crystals, our DFT code's and VASP's mean charges of an element differed by 0.01 e in the median, and by about 0.3 e at most, in perchlorates, where our DFT code's match a calculation with all the electrons."}, "notes": ["Sites are numbered by element in the order of the structure's list, and are given only where an element's atoms differ by 0.05 e or more.", "A Bader charge is not an oxidation state: in a salt it's usually smaller, and in an alloy it also counts how the atoms share the space.", "Our own script averages the atoms' charges, and gives any maximum of the density on a bond between two like atoms of a non-metal or metalloid to those atoms.", "Electrons between the atoms, as in an electride, count as an atom's unless the density has a maximum there."], "structure": {"cell": {"a": 8.705, "b": 13.737, "c": 6.642, "beta": 115.59}, "sites": [["Ca", "2a", 0, 0, 0], ["Ca", "2a", 0.3334, 0, 0.6319], ["Ca", "4b", 0.1495, 0.3149, 0.7896], ["Ca", "4b", 0.3846, 0.3763, 0.3997], ["Ca", "4b", 0.4494, 0.1286, 0.1584], ["Ru", "2a", 0.6637, 0, 0.03], ["Ag", "4b", 0.1997, 0.1884, 0.355]], "relaxed_in": "r²SCAN", "starting_structure": "a calculated one from the Alexandria database"}, "values": {"mean_charges_e": {"Ca": 1.06, "Ru": -3.58, "Ag": -2.46}, "charges_of_unlike_sites_e": {"Ca1": 1.12, "Ca2": 1.16, "Ca3": 1.13, "Ca4": 0.9, "Ca5": 1.09}, "mean_basin_volumes_Å3": {"Ca": 22.1, "Ru": 62.4, "Ag": 59.6}}, "ground_state": {"method": "r²SCAN", "program": "our DFT code", "energy_above_hull_meV_per_atom": 92, "magnetic_order": "none"}, "run_times": {"this_property": ["Our DFT code, r²SCAN single point with Bader charges (11 atoms, 240 k-points): 48 s on 16 vCPUs (Intel Xeon)."]}}